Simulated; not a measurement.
{"formula": "Ba2Ag3Au", "space_group": "Fmmm", "property": "relaxed structure and formation energy", "method": {"name": "r²SCAN", "program": "dft", "known_error": "On alloys and other crystals with few anions or none in our tests, it missed measured formation enthalpies by 0.05 eV per atom and volumes by 1.5% on average. Its competing phases and elements may have used any of our builds. Put on one zero, their energies agreed within 0.13 meV per atom in nine of ten, but about one magnetic run in fifty ended in another state."}, "notes": ["A learned potential took the relaxation's first steps, and DFT finished it. No distortion of lower symmetry was looked for, except any that an order of spins or orbitals brings, so the crystal may be unstable against one.", "The values with spin–orbit coupling rest on a further run, with no atom moved. All the others leave it out.", "The hull is built from a list of measured and predicted phases of these elements, in the same method. Most of those were relaxed by a learned potential and then loosely by DFT, which in a few left the potential's cell as it was.", "In our tests the cohesive energies of 22 transition metals missed by 0.4 eV per atom on average, and a compound carries its elements' errors in proportion.", "The states at the Fermi level are averaged over about 0.1 eV.", "A label such as Ba1 counts that element's sites, in the structure's order.", "The formation energy is relative to bcc Ba, fcc Ag and fcc Au.", "Our list of phases has no other structure of this formula, so none was compared."], "structure": {"cell": {"a": 8.675, "b": 9.678, "c": 16.772}, "sites": [["Ba", "8f", 0.25, 0.25, 0.25], ["Ba", "8g", 0.2466, 0, 0], ["Ag", "8i", 0, 0, 0.3342], ["Ag", "16m", 0, 0.2483, 0.417], ["Au", "8i", 0, 0, 0.1669]], "relaxed_in": "r²SCAN", "before_relaxation": {"source": "a calculated one from the Alexandria database", "space_group": "Fmmm", "cell": {"a": 8.71, "b": 9.775, "c": 17.058}, "sites": [["Ba", "8f", 0.25, 0.25, 0.25], ["Ba", "8g", 0.2469, 0, 0], ["Ag", "8i", 0, 0, 0.3337], ["Ag", "16m", 0, 0.2486, 0.4173], ["Au", "8i", 0, 0, 0.1673]]}}, "values": {"formation_energy_eV_per_atom": -0.436, "energy_above_hull_meV_per_atom": 0, "cohesive_energy_eV_per_atom": 3.12, "band_gap_eV": 0.0, "states_at_fermi_level_per_eV_per_atom": 0.34, "unenhanced_sommerfeld_coefficient_mJ_per_K2_per_mol_of_atoms": 0.8, "density_g_per_cm3": 7.5, "volume_Å3_per_atom": 29.34, "magnetic_order": "none", "formation_energy_with_spin_orbit_eV_per_atom": -0.431, "band_gap_with_spin_orbit_eV": 0.0, "states_at_fermi_level_with_spin_orbit_per_eV_per_atom": 0.35, "dimensions_of_bonding": 3, "is_polar": false, "nearest_neighbours_Å": {"Ag–Ag": 2.78, "Ag–Au": 2.81, "Ba–Au": 3.52}, "neighbours": {"Ba1": "4 Au at 3.54 Å and 8 Ag at 3.54 Å", "Ba2": "2 Au at 3.52 Å and 10 Ag (4 at 3.53 and 6 at 3.54 Å)", "Ag1": "2 Ag at 2.78 Å, 1 Au at 2.81 Å and 6 Ba at 3.54 Å", "Ag2": "2 Ag at 2.78 Å, 1 Au at 2.81 Å and 6 Ba (2 at 3.53 and 4 at 3.54 Å)", "Au": "3 Ag at 2.81 Å and 6 Ba (2 at 3.52 and 4 at 3.54 Å)"}, "lowest_mixture_of_other_formulas": [{"formula": "Ba3Ag4Au2", "space_group": "C2/m", "share_of_atoms": 0.75, "formation_energy_eV_per_atom": -0.485, "structure_is_from": "Alexandria"}, {"formula": "BaAg2", "space_group": "P6/mmm", "share_of_atoms": 0.25, "formation_energy_eV_per_atom": -0.291, "structure_is_from": "the Materials Project"}], "energy_above_that_mixture_meV_per_atom": 0}, "notes_on_the_results": {"notes": ["The BaAg₂ in the mixture lies 7 meV per atom below a measured form, which is in space group Imma (COD 2009180).", "The relaxed crystal is itself among the listed phases, one from Alexandria.", "No lower state came from starting with parallel spins."]}, "run_times": {"relaxation_and_ground_state": ["The learned potential PET-MAD, first guess at the structure, which DFT may not use (12 atoms): 10 s on 4 vCPUs (AMD EPYC).", "r²SCAN single point, 2 runs (12 atoms): 18 s (32 k-points, spin-polarised) and 18 s (135 k-points, light settings) on 4 vCPUs.", "r²SCAN single point, 3 runs (12 atoms): from 11 s to 13 s (both of those: 135 k-points, spin-polarised, light settings) on 16 vCPUs (AMD EPYC), summing to 35 s.", "r²SCAN relaxation (12 atoms, 128 k-points, 5 steps): 15 s on 16 vCPUs (AMD EPYC).", "r²SCAN single point with band energies (12 atoms, 128 k-points, bands at 110 k-points): 22 s on 16 vCPUs (AMD EPYC).", "r²SCAN single point with density of states (12 atoms, 63 k-points, 504-point k-mesh for the density of states): 19 s on 16 vCPUs (AMD EPYC).", "r²SCAN+SOC single point with density of states (12 atoms, 63 k-points, 504-point k-mesh for the density of states): 35 s on 16 vCPUs (AMD EPYC).", "Together these used 37 vCPU-minutes."]}}